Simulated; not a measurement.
{"property": "binding of a point defect to a dislocation", "host": "SiC", "host_structure": "4H", "dislocation": "basal 90° Shockley partial", "burgers_vector": "1/3⟨1-100⟩, 1.78 Å long", "line": "⟨11-20⟩", "glide_plane": "(0001)", "core": "C core", "form": "glide set, with the single-period reconstruction, which in r²SCAN lies 0.08 eV/Å above the lowest form found", "defect": "interstitial Ni", "series": ["Interstitials at the basal 90° Shockley partial (C core; single period) in 4H-SiC, by defect", "Interstitial Ni at the dislocations of 4H-SiC, by dislocation"], "definition": "The defect's energy in the perfect crystal less that at its best place found at the core, each over the same cell without it, so that a positive value means attraction. The defect is defined by the atoms added and removed, and may take any shape. The main value has the Fermi level at the middle of each method's own gap, and on each side the charge that HSE06 makes stable there, among those found. The cores' own bands keep their filling.", "cell": "A periodic cell of 896 atoms, 12.3 Å long along the line, has two straight dislocations of opposite sign, joined by a ribbon of single Shockley stacking fault. Each lies 19 Å from the nearest other, and the cell was strained to cancel its mean stress, except along the line. The two cores are chemically unlike. One dislocation takes the defect.", "method": "Plane-wave PAW DFT in our DFT code, at 0 K, with no vibrations or spin–orbit coupling. Every run has a cutoff of 330 eV (the middle of its fade, and below the program's default for many elements) and Gaussian smearing of 0.01 eV. r²SCAN relaxed the structures, at its own lattice. The values in HSE06 and a dielectric-dependent r²SCAN hybrid (15.1% exact exchange, which is 1/ε∞ in r²SCAN) are single points on those. Each supercell's energy follows our DFT code's search for lower electronic states, magnetic ones included. The reference is a perfect supercell of 896 atoms with the same length along the line. Forces are under 0.02 eV/Å, at the k-point (¼, ¼, ¼). Charged cells have Kumagai and Oba's correction, with r²SCAN's static permittivity (a mean of 10.0), and the two cells are aligned by the potential at the atoms farthest from the cores. A charge counts only where our own test finds its carriers bound to the defect, and not spread through the cell or along a core. A carrier that only a hybrid's own relaxation would trap is missed.", "search": "At the core the learned potential PET-OMat made 96 relaxations, from unlike hollows and other places and from random leaps. At each charge of the main search another learned potential relaxed 76 starts. In 272 more in all, the interstitial had changed places with a near atom. DFT relaxed 34 structures: the lowest of those, and at other charges its own lowest and some with a bond opened. The perfect crystal was searched likewise, with 11 in DFT.", "known_errors": "This kind of calculation missed its small check against measurements. In Si, r²SCAN binds neutral O 44% and neutral B 90% more strongly than measured, and neutral Au 53% more weakly, though measurements average over sites. A weaker check of sites, mostly against images of nitride alloys, passed with 9 of 10: in eight cases in GaN, AlN and diamond (four from one experiment) r²SCAN puts the solute on the observed side of the core, as its size alone would, and in GaN it picks the dislocation that gathers more Al, but not the one that gathers more Mg. Binding energies in other hosts, and the charge levels, are unchecked. In 15 repeats, a cell with 1.8 times the atoms changed r²SCAN's binding by 0.025 eV (3%) on average, and by up to 0.08 eV (20%) for a charged dopant in GaAs. In 5, a longer line changed it by 0.016 eV (1%) on average. In 29 random cases, two searches from different seeds, one twice as wide and neither with exchanges of atoms, gave main values within 0.05 eV in 25. For a vacancy and an interstitial in SiC they differed by 0.6 and 0.7 eV (19 and 66%). In 6 cases the energy at some charge differed by over 0.1 eV, so the other charges and the levels are less sure. On 67 bindings in 14 semiconductors, r²SCAN in VASP differed by 0.024 eV (2%) on average, and at most by 0.18 eV (43%), for Cu in InP. That leaves out five in which VASP ended in another spin state, and those in which it gave no value. In 58 tests of r²SCAN, PBEsol and RPBE on small cells, these settings gave forces within 0.5% of those at 600 eV with the default cores.", "doubts": ["Some of these results are doubtful; see the notes after them."], "charge": {"at_the_core": 0, "in_the_perfect_crystal": 0}, "binding_energy_eV": {"r²SCAN": 2.27, "HSE06": 2.0, "dielectric-dependent r²SCAN hybrid": 2.22}, "by_charge": {"+2": {"r²SCAN at the core": "2 C + 4 Si at 2.04–2.25 Å, 0.0 μB", "r²SCAN in the perfect crystal": "6 C + 6 Si at 2.08–2.56 Å, 2.0 μB, and metastable, as freeing carriers to a band gains 0.13 eV"}, "+1": {"r²SCAN at the core": "3 C + 3 Si at 1.91–2.35 Å, 1.0 μB", "r²SCAN in the perfect crystal": "4 C + 5 Si at 1.90–2.36 Å, 1.0 μB", "binding_eV": {"r²SCAN": 3.1, "HSE06": 2.65}}, "0": {"r²SCAN at the core": "2 C + 3 Si at 1.94–2.16 Å, 0.0 μB", "r²SCAN in the perfect crystal": "4 C + 6 Si at 1.98–2.27 Å, 0.0 μB", "binding_eV": {"r²SCAN": 2.27, "HSE06": 2.0}}, "−1": {"r²SCAN at the core": "2 C + 3 Si at 1.94–2.16 Å, 1.0 μB", "r²SCAN in the perfect crystal": "leaves electrons in a band"}, "−2": {"r²SCAN at the core": "3 C + 2 Si at 1.85–2.25 Å, 0.0 μB, but not stable while the clean core is neutral, so the core itself may hold these carriers", "r²SCAN in the perfect crystal": "leaves electrons in a band"}}, "charge_levels": {"about": "Transitions between the charges that count, in eV above the perfect crystal's valence edge, so with no shallow, hydrogen-like ones. HSE06 has only the charges that r²SCAN makes stable, or nearly so, in or near its gap, at the core or in the crystal. The core's are given only within the window in which the clean core stays neutral, as judged by the clean array's bands and by opening a bond to trap two carriers.", "r²SCAN": {"crystal's_gap": 2.61, "in_the_perfect_crystal": {"+1/0": 0.23}, "window": [0.51, 2.07], "at_the_core": {"0/−1": 1.89}, "binding_eV_with_the_Fermi_level_at_the_window's_ends": [2.95, 2.46]}, "HSE06": {"crystal's_gap": 3.14, "in_the_perfect_crystal": {"+2/+1": 0.38, "+1/0": 0.7}, "window": [0.51, 2.61], "at_the_core": {"0/−1": 2.31}, "binding_eV_with_the_Fermi_level_at_the_window's_ends": [3.47, 2.31]}}, "by_place": {"about": "r²SCAN's binding at each unlike place that it relaxed, with the charge 0 there and in the perfect crystal.", "columns": ["x from the core's middle (Å)", "y", "the clean site's volume (% over the crystal's)", "nearest atoms", "binding (eV)"], "rows": [[0.4, -0.1, -2.0, "2 C + 3 Si at 1.94–2.16 Å", 2.27], [2.1, 0.1, -1.0, "2 C + 3 Si at 1.91–2.34 Å", 2.2], [1.9, 0.3, -1.0, "2 C + 3 Si at 1.96–2.24 Å", 1.95], [-2.6, 1.1, 1.6, "3 C + 1 Si at 1.82–2.13 Å", 1.93], [2.5, 1.0, 1.0, "3 C + 1 Si at 1.79–2.13 Å", 1.62], [-0.1, 1.2, 0.5, "4 C + 3 Si at 1.85–2.28 Å", 1.31], [-0.7, 1.7, 2.9, "4 C + 5 Si at 1.99–2.47 Å", 1.25], [-0.3, -0.1, -3.7, "3 C + 1 Si at 1.78–2.06 Å", 1.15], [2.2, -0.2, -3.4, "3 C + 1 Si at 1.80–2.10 Å", 1.11]]}, "structures_in_r²SCAN": {"about": "Of the main states. Atoms are given in Å from the guest, with z along the line, and at the core y normal to (0001). The crystal's nearest neighbours are 1.89 Å apart. An interstitial's clean site is the six nearest atoms of the clean cell. A Löwdin charge depends on its basis, and suits only a comparison of the two places.", "clean_core": {"period_ang": 3.08, "in_6.16_ang_of_line": {"rings_of_3_4_5_or_7_atoms": {"5": 2, "7": 6}, "atoms_without_their_four_usual_neighbours": {"C bonded to 1 C and 3 Si": 4}}, "shortest_and_longest_bonds_ang": {"Si–C": [1.82, 1.99], "C–C": [1.72, 1.72]}, "least_and_greatest_bond_angle_deg": [96, 134]}, "at_the_core": {"ang_from_the_core's_middle": 0.4, "side": "level with its middle", "clean_site's_Voronoi_volume_percent_over_the_crystal's": -2.0, "electron's_potential_energy_at_the_clean_site_over_the_far_atoms'_eV": -0.27, "nearest_atoms": "2 C + 3 Si at 1.94–2.16 Å", "host_atoms_that_moved_over_0.3_bonds": 2, "Lowdin_charge_e": 0.66, "moment_added_to_the_cell_muB": 0.0, "atoms": ["Ni 0.00 0.00 0.00", "C -1.26 -0.13 -1.47", "C -1.61 -0.01 1.15", "Si 1.13 0.67 1.65", "Si 0.84 -1.94 -0.17", "Si 1.38 0.61 -1.55", "Si -2.36 0.72 -0.29", "Si -1.69 -1.84 1.28", "C -0.77 0.16 -2.72", "C 0.02 -2.53 1.39", "Si -1.63 -1.96 -1.72", "C 0.96 2.59 1.41", "C 0.06 -2.62 -1.71", "Si -0.01 3.14 -0.18", "C 0.61 -0.06 -3.10", "C 0.99 2.55 -1.69", "C -1.92 2.60 -0.30", "C 0.34 -0.07 3.31"]}, "in_the_perfect_crystal": {"nearest_atoms": "4 C + 6 Si at 1.98–2.27 Å", "host_atoms_that_moved_over_0.3_bonds": 0, "Lowdin_charge_e": 0.68, "moment_added_to_the_cell_muB": 0.0, "relaxation_volume_from_the_cell's_pressure_ang3": 8.6, "atoms": ["Ni 0.00 0.00 0.00", "C 1.87 0.64 0.00", "C -0.94 0.64 -1.62", "C -0.94 0.64 1.62", "C 0.00 -2.00 0.00", "Si 0.92 1.29 -1.60", "Si 0.92 1.29 1.60", "Si -1.85 1.29 0.00", "Si 1.84 -1.33 0.00", "Si -0.92 -1.33 -1.59", "Si -0.92 -1.33 1.59"]}}, "notes_on_the_results": {"doubts": ["With the guest taken out again, with or without one displaced atom put back on its site, the dislocation relaxed up to 0.37 eV below the clean cell in r²SCAN. In every method such a fall is taken off the binding of each state whose core has changed in that way, which the main one's hasn't. A state that is only about halfway there is unsure by the whole fall, and a level includes any difference between its two charges' falls."]}, "run_times": ["r²SCAN relaxation of the host alone in the dipole's cell, with a search for lower electronic states, in our DFT code (896 atoms): 529 s on 32 vCPUs (AMD EPYC).", "a search of a defect's sites and shapes, with the learned potential PET-OMat, 2 runs (896 atoms): 321 to 779 s each on 16 vCPUs (AMD EPYC).", "r²SCAN relaxation of the defect in the dipole's cell, with a search for lower electronic states, in our DFT code, 34 runs (897 atoms): 57 to 246 s each on one H100.", "relaxations with a learned potential, and not DFT, 18 runs (897 atoms): 9 to 34 s each on one shared H100.", "r²SCAN relaxation of the host after the guest has left, in the dipole's cell, with a search for lower electronic states, in our DFT code, 16 runs (896 atoms): 35 to 150 s each on one H100.", "HSE06 single point of the defect in the dipole's cell, with a search for lower electronic states, in our DFT code, 5 runs (897 atoms): 78 to 90 s each on one H100.", "HSE06 single point of the host alone in the dipole's cell, with a search for lower electronic states, in our DFT code (896 atoms): 61 s on one H200.", "HSE06 single point of the host after the guest has left, in the dipole's cell, with a search for lower electronic states, in our DFT code (896 atoms): 61 s on one H100.", "r²SCAN relaxation of carriers that the clean core traps, in the dipole's cell, with a search for lower electronic states, in our DFT code, 2 runs (896 atoms): 3,020 to 3,118 s each on 32 vCPUs (AMD EPYC).", "dielectric-dependent r²SCAN hybrid single point of the defect in the dipole's cell, with a search for lower electronic states, in our DFT code (897 atoms): 108 s on one H100.", "dielectric-dependent r²SCAN hybrid single point of the host alone in the dipole's cell, with a search for lower electronic states, in our DFT code (896 atoms): 83 s on one H100.", "r²SCAN relaxation of the host alone in the perfect supercell, with a search for lower electronic states, in our DFT code (896 atoms): 455 s on 32 vCPUs (AMD EPYC).", "r²SCAN relaxation of the defect in the perfect supercell, with a search for lower electronic states, in our DFT code, 11 runs (897 atoms): 41 to 93 s each on one H100.", "HSE06 single point of the defect in the perfect supercell, with a search for lower electronic states, in our DFT code, 3 runs (897 atoms): 78 to 133 s each on one H100.", "HSE06 single point of the host alone in the perfect supercell, with a search for lower electronic states, in our DFT code (896 atoms): 61 s on one H200.", "dielectric-dependent r²SCAN hybrid single point of the defect in the perfect supercell, with a search for lower electronic states, in our DFT code (897 atoms): 101 s on one H100.", "dielectric-dependent r²SCAN hybrid single point of the host alone in the perfect supercell, with a search for lower electronic states, in our DFT code (896 atoms): 88 s on one H100."]}